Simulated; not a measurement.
{"formula": "ScPtP", "space_group": "P-6m2", "property": "band gap", "method": {"name": "HSE06, without phonons or spin–orbit coupling, but for the values that name the coupling", "program": "dft", "known_error": "In our tests HSE06 closed several narrow gaps, of up to 0.3 eV, and an optical one of 0.75 eV. A zero can also be false where the real crystal has a lower symmetry."}, "caution": "The crystal's structure or ground state is in some doubt; see the notes after the results.", "values": {"band_gap_eV": 0.0, "band_gap_with_spin_orbit_eV": 0.0}, "structure": {"cell": {"a": 4.019, "c": 3.637}, "sites": [["Sc", "1a", 0, 0, 0], ["Pt", "1d", "1/3", "2/3", 0.5], ["P", "1f", "2/3", "1/3", 0.5]], "relaxed_in": "r²SCAN", "starting_structure": "a calculated one from the Alexandria database"}, "ground_state": {"method": "r²SCAN", "program": "dft", "energy_above_hull_meV_per_atom": 18, "band_gap_eV": 0.0, "band_gap_with_spin_orbit_eV": 0.0, "magnetic_order": "none"}, "notes_on_the_results": {"notes": ["When HSE06 is made self-consistent with spin–orbit coupling, there is still no gap.", "The remaining notes are on the crystal's structure and ground state.", "The crystal lies 18 meV per atom above another structure of this formula, one from the Materials Project in space group Pnma."]}, "run_times": {"this_property": ["HSE06 single point with band energies (3 atoms, 392 k-points, bands at 6 k-points): 15 s on 16 vCPUs (Intel Xeon).", "r²SCAN+SOC single point with band energies (3 atoms, 576 k-points, with a search for the band edges over many further k-points): 11 s on 4 vCPUs (AMD EPYC).", "HSE06+SOC single point with band energies (3 atoms, 392 k-points, bands at 1 k-point): 44 s on 16 vCPUs (AMD EPYC).", "Together these used 16 vCPU-minutes."]}}